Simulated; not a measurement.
{"formula": "Sb2AsS2", "space_group": "C2/m", "property": "self-trapping of a carrier as a small polaron", "of": {"carrier": "hole"}, "method": {"name": "r²SCAN+rVV10 supercell at one k-point, searched from several distortions in PBEsol, with the carrier's self-interaction avoided by taking its energy from an orbital of the distorted, neutral cell and its forces from a run with a twentieth of it", "program": "VASP 6.6.1, with our DFT code for the permittivities", "known_error": "In 34 cases in oxides and halides, of which only three were free holes, it agreed with measurement on whether a carrier traps itself."}, "notes": ["Only a few of the crystal's bonds and sites were distorted, so a trap elsewhere isn't ruled out.", "The values leave out spin–orbit coupling."], "caution": "The crystal's structure or ground state is in some doubt; see the notes after the results.", "values": {"trapping_energy_eV": 0.0}, "structure": {"cell": {"a": 10.886, "b": 3.95, "c": 12.747, "beta": 116.44}, "sites": [["Sb", "4i", 0.0499, 0, 0.3301], ["Sb", "4i", 0.1909, 0, 0.1011], ["As", "4i", 0.3949, 0, 0.5117], ["S", "4i", 0.2037, 0, 0.7369], ["S", "4i", 0.3996, 0, 0.0747]], "relaxed_in": "r²SCAN+rVV10", "starting_structure": "a measured one from the Crystallography Open Database"}, "ground_state": {"method": "r²SCAN+rVV10", "program": "our DFT code", "energy_above_hull_meV_per_atom": 0, "magnetic_order": "none"}, "notes_on_the_results": {"notes": ["The supercell has 50 atoms, and its images lie 10.9 Å apart. In that cell, at one mean-value k-point, away from Γ, VASP relaxed six starting distortions with PBEsol, in which none bound the hole, and then the likeliest of them with r²SCAN+rVV10. In r²SCAN+rVV10, at that k-point, the undistorted cell's highest filled orbital is 48% on Sb, 30% on As and 23% on S, counting only what lies within spheres about the atoms.", "No self-trapped hole was found. From the likeliest starting structure it spread too far to count as localised in both functionals, even when the forces that it exerts on the atoms were artificially increased. So the trapping energy is given as 0. A large polaron, wider than the cell, isn't ruled out.", "A starting distortion around a single atom was calculated for As, Sb and S. A lower state may have been missed, since the starting structures covered one of the two sites of S.", "The remaining notes are on the crystal's structure and ground state.", "In r²SCAN+rVV10, a gap as narrow as this crystal's is often half the real one, or less."]}, "run_times": {"this_property": ["Our DFT code, r²SCAN single point, 2 runs (10 atoms): 4 s (36 k-points) and 11 s (180 k-points) on 4 vCPUs (AMD EPYC).", "Our DFT code, r²SCAN single point with band energies (10 atoms, 120 k-points, bands at 169 k-points): 8 s on 16 vCPUs (AMD EPYC).", "Our DFT code, r²SCAN single point with band energies, 3 runs (10 atoms, 120 k-points): from 10 s (bands at 10 k-points) to 12 s (bands at 20 k-points) on 4 vCPUs (AMD EPYC), summing to 32 s.", "Our DFT code, r²SCAN DFPT Γ-point phonons, permittivity and Born charges with their ground state (10 atoms, 180 k-points, 288-point k-mesh for the field's response in a reduced basis): 28 min on 16 vCPUs (AMD EPYC).", "Our DFT code, r²SCAN DFPT Γ-point phonons with their ground state (10 atoms, 735 k-points): 35 min on 16 vCPUs (AMD EPYC)."]}}